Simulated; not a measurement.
{"formula": "BaMnF6", "space_group": "R-3m", "property": "magnetic ground state among collinear orders", "method": {"name": "r²SCAN+U (U = 1.7 eV on Mn)", "program": "dft", "known_error": "On oxides and halides with a U in our tests, it told rightly whether a magnet has a net moment or is an antiferromagnet in 158 of 184, missed measured ordered moments by 0.3 μB on average, and gave an order to 10 of 11 that really have none. Its competing phases and elements may have used one too. Put on one zero, their energies agreed within 0.13 meV per atom in nine of ten, but about one magnetic run in fifty ended in another state."}, "notes": ["The moments are spins alone, and a site's is that within a sphere whose radius is about 0.4 of its atom's shortest bond.", "In our tests on five chlorides and bromides, the gap in r²SCAN with a U was up to 1.5 eV too narrow. We have tested no fluoride, whose gap may be several eV too narrow."], "caution": "Some of these results are doubtful; see the notes after them.", "values": {"magnetic_order": "ferromagnetic", "kind_of_order_is_decided_in_this_method": false, "net_moment_μB_per_formula_unit": 3.0, "magnetisation_T": 0.32, "site_moments_μB": {"Mn": 2.5}, "list_of_orders": [{"order": "spins opposed in all of the Mn–Mn pairs at 4.85 Å", "energy_meV_per_magnetic_atom": -0.3}, {"order": "spins opposed in 2/3 of the Mn–Mn pairs at 4.85 Å", "energy_meV_per_magnetic_atom": -0.2}, {"order": "spins opposed in half of the Mn–Mn pairs at 4.85 Å", "energy_meV_per_magnetic_atom": -0.2}, {"order": "spins opposed in 1/3 of the Mn–Mn pairs at 4.85 Å", "energy_meV_per_magnetic_atom": -0.1}, {"order": "parallel spins", "energy_meV_per_magnetic_atom": 0}]}, "structure": {"cell": {"a": 7.348, "c": 7.07}, "sites": [["Ba", "3a", 0, 0, 0], ["Mn", "3b", 0, 0, 0.5], ["F", "18h", 0.114, 0.886, 0.6533]], "relaxed_in": "r²SCAN+U (U = 1.7 eV on Mn)", "starting_structure": "a calculated one, made by putting other elements into a structure from the Materials Project or the Crystallography Open Database and relaxing it with the learned potential PET-OMat"}, "ground_state": {"method": "r²SCAN+U", "program": "dft", "energy_above_hull_meV_per_atom": 0}, "notes_on_the_results": {"notes": ["By their coarse meshes of k-points, the list's energies can be several meV off.", "The lowest orders that were compared lie within 1 meV per magnetic atom of each other, so in this method the crystal would order only below about 10 K, if at all, unless other pairs of spins couple more strongly.", "Learned potentials relaxed some other structures of this formula and put them higher, and DFT didn't calculate them, so one may still be lower.", "The magnetic order is undecided, since the lowest states are too close to rank with confidence. One of them has opposed spins and no net moment, and the values are for another.", "No state is clearly lower than this one, of those found from six collinear starts. The list's distances and energies, per Mn, are from rougher runs with fewer k-points, on the structure relaxed from parallel spins. With the full k-points, and relaxed only where that promised a gain, the best other state lies 0.2 meV per Mn lower. That is so slight that parallel spins are shown by convention. The gap depends on the order: in r²SCAN+U and on the same k-points, another state, with opposed spins and no net moment, has a gap that is 0.19 eV wider. The list leaves out the state without moments, which lies at +3654."]}}